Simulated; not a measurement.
{"step": "CCN* → C2* + N*", "face": "NiAl(110)", "about": "Part of a survey of atoms and small clusters of C, B, Si and P, some with N or O, which a precursor or co-reactant might leave in the thermal atomic layer deposition of NiAl on itself. The slab was cut from the crystal at rev-vdW-DF2's lattice (a = 2.881 Å), and is 6.2 Å thick, with its lowest 50% of atoms held and Al and Ni outermost. In rev-vdW-DF2 it had the lowest surface energy of 8 endings of 5 low-index faces that aren't polar, each in its smallest cell, at chemical potentials midway between those of the film's equilibria with its two neighbouring solids. In rev-vdW-DF2's tests of this slab with Cl, CO and an adatom, a finer k-mesh than the energies' moved an energy of adsorption by up to 0.02 eV (1.2%), a wider cell (where the site was the same) by 0.01 eV (1.1%), and more held layers by 0.04 eV (2.9%), where the percentages are of those energies' mean size.", "method": "Plane-wave PAW DFT in our DFT code. rev-vdW-DF2 made the structures and vibrations, from starts that learned potentials proposed, and r²SCAN+rVV10, optB88-vdW and RPBE are single points on those structures. optB88-vdW is close kin to rev-vdW-DF2, so their agreement shows little, and RPBE has no dispersion, so it binds large fragments too weakly. A star marks what is adsorbed. Each fragment is alone in its cell on a clean face, where a film that grows is crowded and rough. Energies are electronic, with no zero-point energy unless they say so. The slab is Al32Ni32, with its lowest 32 atoms held, in a cell of 0.94 nm² by 20 Å, with a dipole correction. Its k-mesh is 2×2 shifted for structures and 3×3 for energies, which are extrapolated from a Gaussian smearing of 0.2 eV. Each energy had a search for lower electronic states. rev-vdW-DF2's also tested for a magnet, and the other methods have spin only where it found one. Wavenumbers are with the slab held still, so by the reduced mass the stretch of a bond to one of its atoms is too low, by up to about half where that atom is much the lighter. Reactants and products are each at their lowest found, and apart, from runs that aren't among those timed here. Atoms count as bonded within 1.22 times the sum of their covalent radii plus 0.1 Å, and hollows of different stacking aren't told apart.", "search": "The learned potential PET-MAD began 18 scans and 40 guesses with the bonds half made, and refined the lowest, which it also tried at 24 other places. Another learned potential climbed from 32 copies of the lowest tops. DFT tried 3 of the lowest paths, and a lower one may exist. Moves between sites and conformers are taken to be faster than the step. One calculator jumped between all these structures, which is the likely cause of any warning on its trajectory's energy.", "known_errors": ["Against 15 barriers of small molecules on Ru, Rh, Ir and NiAl, derived from measurements (three are those of functionals that match molecular beams, one of them RPBE), the mean absolute error was 0.41 eV (46% of the mean size) in rev-vdW-DF2, 0.50 (55%) in r²SCAN+rVV10, 0.35 (39%) in optB88-vdW and 0.16 (18%) in RPBE. On average rev-vdW-DF2 put the 7 from the gas 0.56 eV (77%) too low, the 5 splittings on the surface 0.29 eV (31%) too low and the 3 recombinations 0.28 eV (22%) too high. In rev-vdW-DF2, 29 differences between them of over 0.2 eV (0.87 on average) were 58% off, and 86% had the right sign. So rev-vdW-DF2 missed our pass mark (0.2 eV and 25%, with differences under 50% off and 85% right in sign). RPBE met it. Trends between faces are barely tested. No measured case had a halogen, a precursor or a large ligand, or was on Mo or a silicide.", "No measured case had B, Si, P, a bare cluster or a C–C scission, and the error in an energy of formation grows with each atom.", "A random 162 steps were searched again on PET-MAD alone, about three times as hard and from another seed. In rev-vdW-DF2 its top was over 0.1 eV lower (about 14% of a typical barrier) in 24, and that much higher in 11. Only 10 of the lower ones were converged saddles that lead to the products, and those were at most 0.5 eV lower.", "As a test of the program alone, VASP made r²SCAN+rVV10 single points on the same structures for 1099 steps of smaller fragments without spin. Its barriers differed from our DFT code's by a mean 0.004 eV (0.6% of their mean size), and by at most 0.03."], "outcome": "The top is a saddle that was converged on DFT's forces, with a negative curvature along its mode. DFT relaxations from its two sides gave the structures before and after it. Those could stop at 0.05 eV/Å, so either may be a shelf and no true minimum.", "top_above_the_reactants_eV": {"rev-vdW-DF2": 1.88, "r²SCAN+rVV10": 1.76, "optB88-vdW": 1.94, "RPBE": 2.34, "range": "0.58 eV, 29% of their mean size (0.18 eV without RPBE)"}, "reaction_energy_eV": {"rev-vdW-DF2": -0.27, "r²SCAN+rVV10": -0.54, "optB88-vdW": -0.3, "RPBE": 0.33, "range": "0.87 eV, 242% of their mean size (0.27 eV without RPBE)", "signs": "differ, but only by RPBE's"}, "rates": {"about": "By transition-state theory, at kT/h over the highest in free energy of the top and the two sides, with no tunnelling, diffusion or count of equivalent paths. Where two fragments meet, a constant is per site, and is to be multiplied by both coverages. The adsorbate's atoms vibrate harmonically on a rigid slab, with imaginary modes and those under 50 cm⁻¹ raised to that, which understates the entropy of what is loosely bound.", "°C": [200, 300, 400], "forward": {"rev-vdW-DF2_zero_point_change_to_the_top_eV": -0.07, "rev-vdW-DF2_prefactor_over_the_top_at_300_°C_per_s": "5.9e+11", "log10_rate_constant_per_s": {"rev-vdW-DF2": [-7.5, -4.2, -1.8], "r²SCAN+rVV10": [-6.3, -3.1, -0.9], "optB88-vdW": [-8.2, -4.7, -2.2], "RPBE": [-12.4, -8.2, -5.2], "range": [6.1, 5.1, 4.3], "range_without_RPBE": [1.9, 1.6, 1.3]}}, "backward": {"rev-vdW-DF2_zero_point_change_to_the_top_eV": -0.04, "rev-vdW-DF2_prefactor_over_the_top_at_300_°C_per_s": "6.2e+12", "log10_rate_constant_per_s": {"rev-vdW-DF2": [-9.7, -5.8, -3.0], "r²SCAN+rVV10": [-11.3, -7.1, -4.1], "optB88-vdW": [-10.7, -6.6, -3.7], "RPBE": [-8.2, -4.5, -1.9], "range": [3.1, 2.6, 2.2], "range_without_RPBE": [1.6, 1.3, 1.1]}}}, "in_rev-vdW-DF2": {"apart": {"CCN*": "C to 2 Al and 2 Ni", "C2*": "C to 1 Al and 2 Ni (×2)", "N*": "N to 3 Al and 2 Ni"}, "along_the_path": {"before": {"eV_against_the_top_on_the_structures_mesh": -1.59, "parting_C2–N3_Å": 1.27, "bonded": "C to 2 Al and 1 Ni; C to 1 Al and 1 Ni; N to 1 Al and 1 Ni"}, "top": {"eV_against_the_top_on_the_structures_mesh": 0.0, "parting_C2–N3_Å": 1.78, "bonded": "C to 2 Al and 1 Ni (×2); N to 2 Al and 2 Ni"}, "after": {"eV_against_the_top_on_the_structures_mesh": -1.15, "parting_C2–N3_Å": 2.77, "bonded": "C to 2 Al and 1 Ni (×2); N to 3 Al and 2 Ni"}}, "at_the_top": {"bonds_to_the_slab_Å": {"C1–Ni(s)": [1.95], "C1–Al(s)": [2.04, 2.1], "C2–Ni(s)": [1.87], "C2–Al(s)": [2.19, 2.31], "N3–Ni(s)": [1.96, 1.96], "N3–Al(s)": [2.0, 2.09]}, "own_bonds_Å": {"C1–C2": 1.33, "C2–N3": 1.78}, "bader_charge_e": -2.81, "bader_charges_e": {"C1": -0.97, "C2": -0.38, "N3": -1.45}, "work_function_eV": {"clean": 4.89, "with_it": 5.0}, "d_band_centre_of_the_bonded_atoms_when_clean_eV": -1.53, "largest_move_of_a_slab_atom_Å": 0.44, "wavenumbers_cm-1": "485i 284 304 373 404 455 489 561 1414", "structure_Å": "C1 0.00 0.00 1.18; C2 1.08 -0.77 1.21; N3 2.72 -0.33 0.68; Al(s) 1.29 1.01 -0.04; Al(s) -0.70 -1.59 0.00; Ni(s) -1.30 0.87 0.01; Ni(s) 1.82 -1.90 -0.08; Al(s) 4.30 -1.41 0.10; Ni(s) 3.75 1.15 -0.08"}}, "run_times": ["a search for a fragment's poses with the learned potential PET-MAD (67 atoms): 267 s on 16 vCPUs (Intel Xeon).", "a search for a step's saddles with the learned potential PET-MAD (67 atoms): 973 s on 16 vCPUs (Intel Xeon).", "rev-vdW-DF2 search for a saddle and its ends in our DFT code, with the learned potential PET-MAD choosing the steps, 2 runs (67 atoms): 309 to 327 s each on 16 vCPUs (AMD EPYC).", "rev-vdW-DF2 relaxation of a slab in our DFT code (64 atoms): 23 s on 16 vCPUs (AMD EPYC).", "rev-vdW-DF2 single point on a slab in our DFT code, with a search for lower electronic states, 3 runs (64 to 67 atoms): 11 to 421 s each on 16 vCPUs (AMD EPYC, Intel Xeon).", "r²SCAN+rVV10 single point on a slab in our DFT code, with a search for lower electronic states, 2 runs (64 to 67 atoms): 55 to 77 s each on 16 vCPUs (AMD EPYC).", "optB88-vdW single point on a slab in our DFT code, with a search for lower electronic states, 2 runs (64 to 67 atoms): 19 to 60 s each on 16 vCPUs (AMD EPYC, Intel Xeon).", "RPBE single point on a slab in our DFT code, with a search for lower electronic states, 2 runs (64 to 67 atoms): 16 to 26 s each on 16 vCPUs (AMD EPYC, Intel Xeon).", "searches for saddles and their ends with a learned potential, and not DFT (67 atoms): 13 s on one shared H100.", "rev-vdW-DF2 force constants of an adsorbate by finite differences in our DFT code (67 atoms): 121 s on 16 vCPUs (AMD EPYC)."]}